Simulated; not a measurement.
{"formula": "BiTa7O19", "space_group": "P-6c2", "property": "thermal expansion", "method": {"name": "the quasi-harmonic approximation to first order (Grüneisen's relation), by finite displacements in r²SCAN", "program": "The DFT code for the forces and stresses, with our own scripts for the phonons and their sums", "known_error": "In our test of r²SCAN on 31 insulators without moments, mostly simple and all bonded in three dimensions, which left out unsettled results, the mean coefficient near 300 K was typically 9% from the measured one, and nine in ten were within 20%."}, "notes": ["The vibrations are calculated without spin–orbit coupling, which can shift them with such heavy atoms.", "The remaining notes are on the crystal's structure and ground state.", "With spin–orbit coupling a gap in r²SCAN is usually too narrow, so it needn't be nearer the real one than the gap without."], "caution": "Some of these results are doubtful; see the notes after them.", "structure": {"cell": {"a": 6.226, "c": 20.055}, "sites": [["Bi", "2a", 0, 0, 0], ["Ta", "2c", "1/3", "2/3", 0], ["Ta", "12l", 0.0266, 0.3341, 0.1564], ["O", "4g", 0, 0, 0.134], ["O", "4h", "1/3", "2/3", 0.1669], ["O", "6k", 0.0437, 0.2922, 0.25], ["O", "12l", 0.0991, 0.3832, 0.0571], ["O", "12l", 0.4209, 0.0875, 0.6537]], "relaxed_in": "r²SCAN", "starting_structure": "a measured one from the Crystallography Open Database"}, "values": {"mean_linear_expansion_at_300_K_1e-6_per_K": null}, "ground_state": {"method": "r²SCAN", "program": "dft", "energy_above_hull_meV_per_atom": 0, "magnetic_order": "none"}, "notes_on_the_results": {"notes": ["The expansion isn't settled, since at the wavevectors that were sampled some modes change so steeply with strain that by 300 K the terms which this first-order theory leaves out are large. The mode most at fault lies at 35 cm⁻¹, with 63% of its kinetic energy on Ta, and has a Grüneisen parameter of 22.6. Taken at face value it gives a mean linear coefficient of 8.3 × 10⁻⁶/K. The numbers that follow may be far off, and aren't counted as results. The phonons are frozen waves at one special wavevector, in a supercell of 108 atoms, with the crystal pulled and pushed by up to 0.8%. The wavevectors were chosen by the learned potentials PET-OMAD and PET-MAD, which give 7.3 and 8.6 × 10⁻⁶/K for the mean coefficient at 300 K, on structures that the potentials relaxed and DFT didn't.", "At 300 K the mean linear coefficient is 8.3 × 10⁻⁶/K: 11.4 across c and 1.9 along c. The mean coefficient is 5.7 at 100 K, 7.2 at 200 K, 8.8 at 400 K, 9.2 at 500 K, 9.6 at 700 K, 9.8 at 1000 K and 9.9 at 1300 K, and averages 9.4 from 300 to 1000 K. The modes and the stiffness are kept as at 0 K, so above 300 K a real crystal's coefficient usually rises further than these do.", "At 300 K the coefficient is the mean Grüneisen parameter, 1.97, times the heat capacity, 2.50 J/(K cm³), over three times the bulk modulus, 198.2 GPa by Reuss's bound, all at the volume that zero-point motion gives at 0 K. The first two multiply to the thermal pressure coefficient, by which the pressure rises at fixed volume: 4.91 MPa/K. The full quasi-harmonic approximation, which lets the crystal soften as it swells, gives 10.5 × 10⁻⁶/K, which differs by over 15%, and so isn't counted as a result. In our test on alkali halides it was 30 to 60% above measurement in PBEsol, and 10 to 25% in r²SCAN, while the first-order value was within 10% in both. Here the full approximation takes each frequency as a straight line in the strain. In our test on seven cubic crystals, a fifth to a third of its rise over the first-order value came from that simplification.", "The lowest third of the modes, at 136 cm⁻¹ on average and with 57% of their kinetic energy on Ta, have a Grüneisen parameter of 3.17, and add 5.6 × 10⁻⁶/K to the mean coefficient. For the middle third (313 cm⁻¹, 80% on O) those are 0.79 and 1.2, and for the highest (652 cm⁻¹, 98% on O) 1.58 and 1.4. Each parameter may be off by 0.4 or more. Modes with a negative Grüneisen parameter cancel 1% of what the rest adds.", "If the cell were held, the thermal pressure would grow by 5.88 across c and 3.03 along c, in MPa/K. The compliances that turn that into strain, at the volume of 0 K, are S₁₁ + S₁₂ = 2.25, S₁₃ = −0.58 and S₃₃ = 2.88 per TPa.", "Zero-point motion changes the static crystal's volume by +0.56%, and warming to 300 K by a further +0.55%, which makes 12.61 Å³ per atom. That takes the bulk modulus from the static crystal's 201.1 GPa to 195.1. The heat capacity at 300 K is 18.9 J/(K·mol of atoms) at constant volume, and 19.1 at constant pressure.", "The calculated modes' frequencies follow, in cm⁻¹ at the volume of 0 K, with each one's Grüneisen parameter under an even pressure in brackets. At L: 2 × 35 (23), 2 × 39 (17), 2 × 49 (12), 2 × 51 (9.39), 2 × 60 (4.99), 2 × 83 (2.63), 2 × 86 (3.05), 2 × 91 (1.52), 2 × 95 (1.60), 2 × 104 (1.03), 2 × 119 (1.71), 2 × 123 (1.49), 2 × 135 (−0.91), 2 × 144 (0.33), 2 × 152 (−0.23), 2 × 159 (0.20), 2 × 164 (−0.03), 2 × 171 (−0.45), 2 × 176 (0.44), 2 × 184 (0.72), 2 × 184 (1.73), 2 × 194 (0.80), 2 × 201 (−0.28), 2 × 210 (0.50), 2 × 218 (0.02), 2 × 223 (0.45), 2 × 228 (0.26), 2 × 232 (0.07), 2 × 233 (0.45), 2 × 244 (0.17), 2 × 251 (0.17), 2 × 256 (1.14), 2 × 259 (1.42), 2 × 264 (1.09), 2 × 271 (0.59), 2 × 272 (1.13), 2 × 282 (0.84), 2 × 290 (0.71), 2 × 292 (0.99), 2 × 302 (0.82), 2 × 304 (1.28), 2 × 311 (0.99), 2 × 314 (0.37), 2 × 323 (1.12), 2 × 330 (1.17), 2 × 338 (0.99), 2 × 345 (0.95), 2 × 361 (0.58), 2 × 370 (0.57), 2 × 374 (1.02), 2 × 391 (0.51), 2 × 406 (1.02), 2 × 409 (1.02), 2 × 442 (0.34), 2 × 447 (1.04), 2 × 455 (0.90), 2 × 468 (0.54), 2 × 481 (1.69), 2 × 495 (2.42), 2 × 514 (2.36), 2 × 526 (2.08), 2 × 542 (2.26), 2 × 549 (1.26), 2 × 582 (1.89), 2 × 595 (1.88), 2 × 601 (1.90), 2 × 608 (1.75), 2 × 641 (1.57), 2 × 646 (1.74), 2 × 659 (1.67), 2 × 665 (1.72), 2 × 695 (1.69), 2 × 714 (1.52), 2 × 722 (1.60), 2 × 763 (1.34), 2 × 806 (1.32), 2 × 845 (1.03), 2 × 873 (1.15), 2 × 881 (0.98), 2 × 905 (0.99), 2 × 934 (0.97).", "In DFT the crystal has no imaginary mode at the wavevectors that were calculated for these numbers, near the volume that zero-point motion gives it. It is stable throughout the zone in the learned potentials PET-OMAD and PET-MAD, on structures that the potentials relaxed and DFT didn't. Left out are defects, melting and other changes of phase, and any anharmonicity beyond the modes' shift with strain.", "A separate calculation of its harmonic spectrum, by frozen waves, found no imaginary mode at its own wavevectors.", "The remaining notes are on the crystal's structure and ground state.", "The ground state's band edges weren't searched for again with spin–orbit coupling, so its gap with that may be too wide.", "Without spin–orbit coupling, a wide gap in r²SCAN of an oxide of Bi is typically within about 10% of the measured edge of absorption."]}, "run_times": {"this_property": ["The learned potential PET-OMAD, relaxation, and quasi-harmonic phonons in supercells (54-atom unit cell): 7.8 min on 16 vCPUs (AMD EPYC).", "The learned potential PET-MAD, relaxation, and quasi-harmonic phonons in supercells (54-atom unit cell): 13 min on 16 vCPUs (AMD EPYC).", "The learned potential PET-OMat, relaxation, and quasi-harmonic phonons in supercells (54-atom unit cell): 9.7 min on 16 vCPUs (AMD EPYC).", "r²SCAN single point, 200 runs: from 17 s (54 atoms, 50 k-points) to 83 s (108 atoms, 8 k-points) on 16 vCPUs, summing to 2.2 h.", "Together these used 43 vCPU-hours."]}}